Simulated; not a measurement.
{"formula": "MgHfPt2", "space_group": "P4/mmm", "property": "orbital make-up of the electronic states", "method": {"name": "r²SCAN, with Löwdin's projections of the states", "program": "our DFT code", "known_error": "In our tests on 61 crystals, our DFT code and VASP agreed within 0.05 eV on a centre and 1 point on a share nine times in ten, but another choice of orbitals often changes a share by 10 to 60% of itself, and typically moves a centre by 0.1 eV, or by 0.3 for an early metal's d and 0.7 for a metal's p."}, "notes": ["Our DFT code projects the states on free atoms' orbitals, made orthogonal by Löwdin's method, and our own script averages over energy, so counts and shares are approximate.", "A shell's centre is the mean energy of the middle 80% of its filled states, over all its element's atoms, and its marks are the means around their 10% and 90% points. Its count includes its share of the bonds, so a formally empty shell has one too.", "Energies are from the Fermi level, and states are counted down to −12 eV, or −17 for Hf 5d. A shell may have gaps between its marks, so its centre is a mean and needn't be a level. Weight in a distant band can pull a mark far out, and the centre too.", "Densities of states are of both spins, and are converged to about 5%, except beside narrow peaks and in dips. Those at the Fermi level are averaged over about 0.1 eV, so beside a steep edge they take in its tail.", "The rest of the states lies in shells that aren't named, such as most elements' outer s, or in no orbital, as between the atoms. Most metals' empty p shells aren't projected on, so their neighbours' counts and shares take in part of that weight.", "These states are calculated without spin–orbit coupling, which would split Hf 5d and Pt 5d."], "caution": "The crystal's structure or ground state is in some doubt; see the notes after the results.", "values": {"filled_shells": {"Hf 5d": {"electrons_per_atom": 3.0, "centre_eV": -3.81, "lower_mark_eV": -5.9, "upper_mark_eV": -0.6}, "Pt 5d": {"electrons_per_atom": 9.1, "centre_eV": -3.9, "lower_mark_eV": -5.4, "upper_mark_eV": -2.2}}, "states_at_the_fermi_level_per_eV_per_atom": 0.45, "mean_states_per_eV_per_atom_in_ranges_from_the_fermi_level": {"−1.5 to 0 eV": 0.39, "−0.3 to 0 eV": 0.44, "0 to 0.3 eV": 0.46, "0 to 1.5 eV": 0.6}, "shares_at_the_fermi_level_percent": {"Hf 5d": 35, "Pt 5d": 29, "the rest": 36}, "states_at_the_fermi_level_per_eV_per_atom_of_its_element": {"Hf 5d": 0.62, "Pt 5d": 0.26}}, "structure": {"cell": {"a": 3.271, "c": 6.469}, "sites": [["Mg", "1a", 0, 0, 0], ["Hf", "1b", 0, 0, 0.5], ["Pt", "2h", 0.5, 0.5, 0.256]], "relaxed_in": "r²SCAN", "starting_structure": "a guess, made by putting other elements into a known structure and scaling its cell"}, "ground_state": {"method": "r²SCAN", "program": "our DFT code", "energy_above_hull_meV_per_atom": 43, "magnetic_order": "none"}, "notes_on_the_results": {"notes": ["Within 1.5 eV of the Fermi level the density of states, per eV and atom and averaged over about 0.1 eV, is highest (0.80) at +0.95 eV. Within 1.5 eV of the Fermi level it is lowest (0.20) at −1.20 eV.", "The remaining notes are on the crystal's structure and ground state.", "The crystal's relaxation moved far from the starting structure.", "Another structure of this formula, one from the Materials Project in space group Fm-3m, lies 33 meV per atom below the crystal."]}, "run_times": {"this_property": ["Our DFT code, r²SCAN single point with density of states (4 atoms, 726 k-points, 4,000-point k-mesh for the density of states): 39 s on 4 vCPUs (Intel Xeon)."]}}